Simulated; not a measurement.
{"material": "amorphous Hf₃₁Al₂₈Ta₂₁Si₂₀ oxide", "family": "amorphous high-κ oxides", "design": {"base": "Hf", "second": "Si", "second_percent": 20, "third": "Al", "third_percent": 28, "fourth": "Ta", "fourth_percent": 21, "nitrogen": 0}, "nominal_atomic_percent": {"Al": 9.44, "Hf": 10.46, "O": 66.27, "Si": 6.75, "Ta": 7.08}, "method": "One cell of this glass, which learned potentials quenched from the melt and DFT then relaxed. One cell's values scatter about the glass's. Springs kept the hot anions from pairing. So fast a quench leaves more disorder than a real glass has, and the composition may really crystallise or unmix. VASP then calculated the cells in r²SCAN+rVV10 at one k-point, without spin. A cell counts as relaxed if no force is over 0.15 eV/Å. A learned potential proposes how the ions follow a strain or a field, and directions in which it slides are pinned. That can leave one cell's modulus a fifth too high. The moduli are Voigt's averages, an upper bound. Neighbours are counted within 1.32 times the cation's usual distance to its three nearest anions, and their means are over the cations. The mean bond length averages each kind of bond's median. The formation energy is from the elements' crystals and molecules, whose runs had their own cutoff and k-meshes, with no correction. The electrons' responses are plain r²SCAN's. The spectrum is of independent electrons on a finer mesh, with the empty bands raised by HSE06's shift. Tauc's line is fitted where α is 30,000 to 200,000 per cm, and no gap is given where it ends well below the cells' lowest transitions. The index is at 633 nm, from ε∞ in a finite field, with that spectrum's dispersion.", "check_against_measurements": {"summary": "Against measurements on dense films and bulk glasses of oxides and oxynitrides, this method's mean error, and its root-mean-square error in a change, were: density 1% low and 5% (45 cases); Young's modulus 18% low and 21% (29 cases); index 1% high and 3% (34 cases); dielectric constant κ 3% low and 37% (76 cases); Tauc gap 13% low and 23% (31 cases, and 1 with no value). Over amorphous materials of all sorts, they were 1% high and 2% for 50 bond lengths, and 1% high and 13% for 53 coordination numbers. No formation energy or thermal conductivity was compared.", "properties": {"density": {"bar": "met", "least_change_taken_as_resolved": "12%"}, "Young's modulus": {"bar": "missed, with an error in a change of 21% (23% among films), against a bar of 11% and 64% for predicting no change", "least_change_taken_as_resolved": "26%"}, "refractive index": {"bar": "missed, with an error in a change of 4.1% among films, against a bar of 3.5% and 19% for predicting no change", "least_change_taken_as_resolved": "7%"}, "dielectric constant κ": {"bar": "missed, with an error in a change of 37% (45% among films), against a bar of 15% and 90% for predicting no change", "least_change_taken_as_resolved": "57%"}, "Tauc gap": {"bar": "missed, with an error in a change of 23%, against a bar of 9% and 39% for predicting no change", "least_change_taken_as_resolved": "26%"}, "mean bond length": {"bar": "missed, with an error in a change of 2.7% among films, against a bar of 2% and 22% for predicting no change", "least_change_taken_as_resolved": "4%"}, "mean coordination number": {"bar": "missed, with an error in a change of 13% (15% among films), against a bar of 10% and 69% for predicting no change", "least_change_taken_as_resolved": "17%"}}}, "atoms_in_the_cell": {"Al": 11, "Hf": 11, "O": 68, "Si": 6, "Ta": 7}, "density_g_per_cm3": 6.152, "youngs_modulus_gpa": 115.502, "mean_coordination": 5.2, "mean_bond_length_angstrom": 1.92, "formation_energy_ev_per_atom": -3.262, "bulk_modulus_gpa": 92.271, "shear_modulus_gpa": 44.721, "failures": [], "structure_from_the_learned_potential": {"cubic_cell_side_angstrom": 10.921, "positions_angstrom": {"Al": [[0.346, 4.932, 9.574], [5.711, 10.564, 9.282], [8.732, 5.782, 2.225], [6.462, 4.439, 1.667], [7.892, 0.086, 10.71], [8.426, 8.544, 2.061], [0.321, 3.548, 2.718], [1.31, 0.772, 1.325], [9.043, 4.333, 7.197], [7.64, 6.366, 5.02], [5.401, 2.293, 10.455]], "Hf": [[2.67, 5.352, 7.637], [8.267, 9.037, 7.673], [4.433, 6.213, 0.074], [9.513, 0.464, 2.747], [8.27, 3.186, 4.259], [2.34, 10.017, 3.561], [0.156, 8.102, 8.616], [10.012, 8.112, 4.768], [4.19, 5.273, 4.935], [8.304, 6.04, 10.039], [9.465, 3.062, 0.5]], "O": [[2.157, 4.614, 5.721], [8.876, 1.49, 10.528], [4.595, 1.423, 5.493], [9.213, 9.569, 3.73], [3.301, 4.693, 0.64], [10.707, 0.653, 6.565], [1.221, 8.389, 3.99], [6.291, 8.228, 7.706], [8.207, 6.972, 0.954], [8.773, 2.61, 6.617], [5.644, 5.955, 1.506], [4.638, 4.383, 6.831], [8.355, 7.713, 5.983], [3.776, 2.315, 9.786], [1.679, 9.52, 8.68], [7.918, 4.425, 0.478], [4.174, 9.349, 3.315], [10.184, 8.0, 1.952], [8.544, 2.288, 2.332], [4.187, 9.971, 9.858], [1.197, 6.359, 8.611], [1.413, 6.718, 1.872], [10.07, 4.649, 2.052], [1.307, 0.444, 10.424], [10.691, 4.87, 6.717], [9.098, 7.536, 8.883], [5.866, 6.419, 5.231], [10.735, 3.543, 4.43], [9.565, 4.553, 9.087], [8.657, 6.92, 3.634], [2.425, 2.115, 0.973], [8.356, 4.834, 5.492], [6.717, 8.746, 2.477], [2.42, 0.021, 5.237], [6.13, 0.208, 3.51], [4.652, 4.266, 3.342], [8.594, 10.244, 1.248], [7.36, 9.88, 9.394], [7.547, 5.234, 7.817], [0.597, 10.885, 2.782], [6.266, 6.085, 9.814], [6.443, 2.607, 4.321], [4.062, 1.715, 2.997], [10.889, 2.013, 1.796], [2.344, 1.107, 7.921], [3.315, 7.835, 0.109], [5.222, 0.444, 7.839], [7.524, 4.726, 3.04], [10.666, 8.453, 6.675], [4.077, 5.513, 9.041], [9.998, 9.985, 8.737], [3.112, 6.531, 3.856], [0.445, 6.131, 4.418], [1.753, 3.938, 8.733], [5.44, 3.14, 1.062], [10.585, 6.203, 10.759], [2.515, 10.282, 1.385], [0.76, 8.451, 10.734], [9.079, 1.231, 4.584], [0.129, 1.948, 8.917], [0.537, 3.613, 10.818], [8.244, 10.778, 6.712], [3.849, 9.405, 6.727], [6.193, 3.236, 9.194], [1.976, 3.934, 2.96], [6.194, 0.754, 10.607], [6.034, 9.062, 5.025], [3.66, 6.795, 6.532]], "Si": [[0.246, 7.328, 0.89], [5.775, 9.538, 3.466], [1.624, 6.87, 3.469], [5.301, 1.507, 4.031], [0.538, 4.7, 5.333], [9.169, 1.074, 6.218]], "Ta": [[5.812, 4.772, 8.336], [0.491, 0.289, 8.279], [2.575, 9.477, 10.557], [1.921, 2.39, 9.911], [3.679, 0.386, 6.747], [3.521, 3.402, 2.033], [5.114, 8.097, 6.323]]}}, "structure_relaxed_by_dft": {"cubic_cell_side_angstrom": 10.889, "positions_angstrom": {"Al": [[0.36, 4.914, 9.557], [5.702, 10.544, 9.283], [8.589, 5.685, 2.041], [6.063, 4.486, 2.115], [7.893, 0.078, 10.664], [8.418, 8.496, 2.038], [0.307, 3.507, 2.741], [1.25, 0.708, 1.31], [9.04, 4.338, 7.183], [7.623, 6.313, 4.881], [5.431, 2.307, 10.485]], "Hf": [[2.65, 5.334, 7.622], [8.228, 8.974, 7.602], [4.453, 6.206, 0.068], [9.453, 0.462, 2.733], [8.303, 3.2, 4.254], [2.325, 10.012, 3.576], [0.163, 8.085, 8.527], [9.97, 8.064, 4.67], [4.167, 5.222, 4.948], [8.291, 6.029, 9.976], [9.434, 3.076, 0.51]], "O": [[2.174, 4.568, 5.699], [8.837, 1.505, 10.489], [4.612, 1.424, 5.504], [9.154, 9.561, 3.726], [3.314, 4.68, 0.669], [10.659, 0.656, 6.518], [1.243, 8.358, 3.981], [6.277, 8.157, 7.671], [8.213, 7.051, 0.869], [8.738, 2.617, 6.588], [5.626, 6.051, 1.552], [4.616, 4.336, 6.816], [8.322, 7.663, 5.886], [3.792, 2.313, 9.834], [1.69, 9.505, 8.611], [8.04, 4.55, 0.537], [4.164, 9.344, 3.337], [10.212, 8.045, 1.964], [8.513, 2.296, 2.332], [4.173, 9.964, 9.847], [1.205, 6.343, 8.613], [1.432, 6.691, 1.852], [10.012, 4.604, 2.132], [1.273, 0.416, 10.38], [10.702, 4.866, 6.715], [9.097, 7.513, 8.806], [5.851, 6.367, 5.177], [10.72, 3.476, 4.458], [9.563, 4.538, 9.037], [8.616, 6.91, 3.491], [2.379, 2.047, 0.982], [8.404, 4.851, 5.471], [6.703, 8.751, 2.428], [2.389, 0.042, 5.268], [6.14, 0.228, 3.499], [4.664, 4.279, 3.281], [8.603, 10.208, 1.221], [7.343, 9.845, 9.348], [7.538, 5.217, 7.796], [0.576, 10.844, 2.808], [6.241, 6.06, 9.783], [6.433, 2.652, 4.31], [4.053, 1.721, 3.029], [10.846, 1.987, 1.798], [2.356, 1.149, 7.953], [3.293, 7.784, 0.048], [5.212, 0.468, 7.85], [7.453, 4.769, 3.117], [10.631, 8.407, 6.597], [4.055, 5.459, 9.021], [9.969, 9.952, 8.676], [3.12, 6.487, 3.855], [0.461, 6.079, 4.383], [1.754, 3.91, 8.7], [5.431, 3.162, 1.126], [10.549, 6.148, 10.76], [2.475, 10.217, 1.388], [0.747, 8.409, 10.664], [9.016, 1.225, 4.567], [0.117, 1.946, 8.873], [0.559, 3.585, 10.791], [8.188, 10.746, 6.695], [3.874, 9.382, 6.709], [6.218, 3.226, 9.213], [1.968, 3.898, 2.978], [6.192, 0.746, 10.62], [6.059, 9.034, 4.992], [3.654, 6.753, 6.497]], "Si": [[0.246, 7.306, 0.888], [5.778, 9.524, 3.441], [1.637, 6.842, 3.45], [5.318, 1.517, 4.044], [0.554, 4.669, 5.321], [9.112, 1.07, 6.196]], "Ta": [[5.802, 4.742, 8.319], [0.486, 0.287, 8.223], [2.549, 9.442, 10.507], [1.921, 2.358, 9.856], [3.679, 0.394, 6.752], [3.44, 3.315, 1.984], [5.118, 8.051, 6.263]]}}, "run_times": ["melt and quench on the learned potential PET-MAD-S 1.6 (with VASP's single points, to correct its pressure), 6 runs (98 to 103 atoms): 5,351 to 8,874 s each on 4 vCPUs (AMD EPYC).", "r²SCAN+rVV10 relaxation in VASP, 6 runs (98 to 103 atoms): 341 to 1,074 s each on 16 vCPUs (AMD EPYC, Intel Xeon).", "r²SCAN response to a field in VASP, 4 runs (98 atoms): 947 to 2,157 s each on 16 vCPUs (AMD EPYC, Intel Xeon).", "r²SCAN+rVV10 force constants in VASP, 4 runs (98 atoms): 377 to 840 s each on 16 vCPUs (AMD EPYC, Intel Xeon).", "r²SCAN+rVV10 elastic constants in VASP, 6 runs (98 to 103 atoms): 811 to 1,548 s each on 16 vCPUs (AMD EPYC, Intel Xeon).", "HSE06 levels in VASP, 4 runs (98 atoms): 159 to 214 s each on 16 vCPUs (AMD EPYC, Intel Xeon).", "r²SCAN optical spectrum in VASP, 4 runs (98 atoms): 332 to 738 s each on 16 vCPUs (AMD EPYC, Intel Xeon).", "r²SCAN response to a field in VASP (again, by damped steps, as the Born charges had missed their sum rule) (98 atoms): 1,974 s on 16 vCPUs (AMD EPYC)."]}